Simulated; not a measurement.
{"formula": "Hg3SnTe2F6", "space_group": "C2/m", "property": "Bader charges", "method": {"name": "r²SCAN+rVV10, with Bader's analysis of the density", "program": "our DFT code", "known_error": "In our tests on over 100 crystals, our DFT code's and VASP's mean charges of an element differed by 0.01 e in the median, and by about 0.3 e at most, in perchlorates, where our DFT code's match a calculation with all the electrons."}, "notes": ["A Bader charge is not an oxidation state: in a salt it's usually smaller, and in an alloy it also counts how the atoms share the space.", "Our own script averages the atoms' charges, and gives any maximum of the density on a bond between two like atoms of a non-metal or metalloid to those atoms.", "The values leave out spin–orbit coupling.", "The remaining notes are on the crystal's structure and ground state.", "The gap of a halide in r²SCAN+rVV10 is typically 25 to 35% too narrow, by our tests."], "structure": {"cell": {"a": 13.652, "b": 7.253, "c": 4.962, "beta": 100.2}, "sites": [["Hg", "2a", 0, 0, 0], ["Hg", "4f", 0.25, 0.25, 0.5], ["Sn", "2d", 0, 0.5, 0.5], ["Te", "4i", 0.198, 0, 0.1058], ["F", "4i", 0.3936, 0, 0.7229], ["F", "8j", 0.0739, 0.3011, 0.7232]], "relaxed_in": "r²SCAN+rVV10", "starting_structure": "a calculated one from the Alexandria database"}, "values": {"mean_charges_e": {"Hg": 0.45, "Sn": 2.81, "Te": 0.22, "F": -0.77}, "mean_basin_volumes_Å3": {"Hg": 25.8, "Sn": 9.4, "Te": 31.5, "F": 15.3}}, "ground_state": {"method": "r²SCAN+rVV10", "program": "our DFT code", "energy_above_hull_meV_per_atom": 0, "magnetic_order": "none"}, "run_times": {"this_property": ["Our DFT code, r²SCAN+rVV10 single point with Bader charges (12 atoms, 175 k-points): 17 s on 16 vCPUs (Intel Xeon)."]}}